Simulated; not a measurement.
{"property": "hyperfine couplings of a paramagnetic defect, as ESR and ENDOR would see them", "host": "Hf₀.₅Zr₀.₅O₂ in hafnia's polar orthorhombic form, with Hf and Zr in alternate (001) planes", "formula": "HfZrO4", "defect": "Ga on a site of Hf next to Y on a site of Zr", "symbol": "Ga_Hf–Y_Zr", "charge": -1, "spin_S": "1/2", "method": "Every coupling is calculated by DFT, and not measured, in the plane-wave PAW program VASP 6.6.1 (a patched build), with the tensors as in Szász, Hornos, Marsman and Gali (Phys. Rev. B 88, 075202). Each is under its method's name: the screened hybrid HSE06; DD-PBE0, an unscreened hybrid with a share of 1/ε∞ = 0.205 of exact exchange (with ε∞ from r²SCAN in our DFT code); the meta-GGA r²SCAN; or the GGA PBEsol. With less exact exchange a trapped carrier tends to spread further. The cell has 144 sites, on r²SCAN's lattice from our DFT code, with the Γ point alone, a cutoff of 405 eV and the PAW files Ga_d_GW, Hf_sv, O, Y_sv and Zr_sv_GW. The starting structure and the spin came from an earlier search over sites, shapes and spins, in r²SCAN and HSE06 in our DFT code. HSE06 relaxed it at that spin, aiming at forces under 0.05 eV/Å. Each method was then made self-consistent at that one structure and spin, from HSE06's orbitals. The contact term includes VASP's perturbative term for the core's polarisation at O, which VASP finds with a GGA's potential in every method. It leaves out the frozen core's polarisation at Ga, Hf, Y and Zr. No quadrupole coupling is given for Hf, as the field gradient there depends too much on the PAW file or on spin–orbit coupling. The calculation is scalar-relativistic, with no spin–orbit coupling, and so has no g shift and no orbital term. It has no vibrations either. Nuclear spins, moments and abundances are from EasySpin's table, after Stone (IAEA INDC(NDS)-0658 and 0650).", "lab_check": "For nuclei other than transition-metal guests' own, the method passed its check against 73 measured couplings of 45 centres: HSE06's median error in a coupling's size was 7%, with 65 within 30%. DD-PBE0's was 7%, r²SCAN's 10% and PBEsol's 19%. HSE06's median error in 16 measured quadrupole couplings' sizes was 8%, and 58 of 71 centres had the point group of their source's model. Signs weren't checked, and many of the measured values were read from abstracts or from others' tables. Another 8 measured centres have no finished calculation.", "known_error": "In tests in HSE06 on a few centres, the largest coupling of the atom with the most spin changed by up to 7% in a cell twice as large (5 centres, in SiC, AlN, Si₃N₄ and HfO₂), by up to 3% with a higher cutoff and finer grids (9 centres), and by under 1% when relaxed further (10). In the first two of those tests, weaker couplings changed by up to 11% and 6%. All of those were at the Γ point. For five more centres in smaller cells of InGaZnO₄, In₂O₃ and ZnO, three of them at a mean-value point, the higher cutoff and finer grids changed none by over 4%. In narrower gaps the spin reaches further, and the errors are larger: for Se⁺ in Si, in PBEsol, 512 sites on a mesh changed the nearest Si's coupling by about 20%, and a weaker one by over a factor of two. Each PAW file was tested on a few small radicals or free ions, against all-electron X2C in PySCF in the same functional, with the coupling's operator by our own code. Each isotope below has VASP's error in a for the worst test with s-like spin, and for the worst with pure p or d spin, whose a comes from polarisation alone, where there was such a test. Those errors are percentages of the all-electron HSE06 value, and a positive one lies on the side away from zero. With p or d spin, much of r²SCAN's and PBEsol's difference from HSE06 in a is this error in the core's treatment, so b and the atoms' spins compare the functionals more fairly. The field gradients weren't tested in that way. Quadrupole couplings of B, Zn, Ga, Ge and In may be somewhat off. Searching 61 defects again, with three times the random moves, found a lower state at 7 of their 183 stable charges (4%).", "definitions": "Couplings are for H = S·A·I, with the state's whole spin S, and include the sign of the isotope's magnetic moment. The isotropic part a is the contact term. The axial part b is half of the dipolar principal value of largest size, so an axial tensor has a + 2b along its axis and a − b across it. At g = 2, 28.0 MHz splits a line by 1 mT. Vzz is the electric field gradient's principal value of largest size, and η is |Vxx − Vyy|/|Vzz|. In the methods other than HSE06, b and Vzz are from the principal values whose axes lie nearest to HSE06's. An atom's spin is the net spin, in electrons, of all the space that is nearer to it than to any other atom, so a vacancy's is shared among its neighbours. The parts by angular momentum are those within its PAW sphere, which misses much of a diffuse orbital and can take in some of a neighbour's. Places are in Å from the defect's middle. They and the axes are in the Cartesian frame of the primitive cell below. A small v is a vacancy.", "notes": ["In the search this charge was never the lowest, at any Fermi level in the gap, so it would be seen only out of equilibrium, as after light or irradiation.", "A small a of Zr is rough, and wasn't used in finding the point group. The couplings were calculated with VASP's fine grid doubled. "], "structure_in_HSE06": {"in_words": "One Ga lies on a 7-fold site of Hf, with 6 O at 1.98 to 2.06 Å. One Y lies on a 7-fold site of Zr, with 8 O at 2.13 to 3.05 Å. Those two atoms are 3.89 Å apart.", "atoms_as_element_x_y_z_spin": ["Ga 0.23 -1.35 1.38 -0.01", "Y -0.23 1.35 -1.38 0.00", "O 0.58 -0.31 3.03 0.01", "O -1.25 -2.29 2.33 0.00", "O -0.90 0.08 0.57 0.81", "O 1.36 -2.66 2.48 0.00", "O 1.03 -2.62 -0.03 0.00", "O 1.66 -0.21 0.43 0.07", "O 0.64 -0.40 -2.22 0.00", "O 1.15 2.46 -0.04 0.00", "O -2.09 0.33 -2.17 0.01", "O -1.38 2.82 -2.68 0.00", "O -1.56 2.68 -0.02 0.00", "O 1.37 2.46 -2.68 0.00", "O -1.70 -2.47 -0.24 0.01"]}, "spin_on_all_atoms_by_element": {"HSE06": {"Ga": -0.01, "Hf": -0.01, "O": 1.03, "Y": 0.0, "Zr": -0.01}, "DD-PBE0": {"Ga": -0.01, "Hf": -0.01, "O": 1.03, "Y": 0.0, "Zr": -0.01}, "r²SCAN": {"Ga": -0.01, "Hf": -0.01, "O": 1.03, "Y": 0.0, "Zr": -0.01}, "PBEsol": {"Ga": -0.01, "Hf": -0.01, "O": 1.03, "Y": 0.0, "Zr": -0.01}}, "isotopes": {"⁶⁹Ga": {"I": "3/2", "γ/2π_MHz/T": 10.248, "Q_barn": 0.171, "natural_abundance_percent": 60.108, "tests_on_radicals": {"with s-like spin": {"all_electron_a_in_HSE06_MHz": 1783, "VASP's_error_percent": {"HSE06": -1, "r²SCAN": -3, "PBEsol": 0}}, "with pure p spin": {"all_electron_a_in_HSE06_MHz": -310, "VASP's_error_percent": {"HSE06": 22, "r²SCAN": 31, "PBEsol": 5}}, "VASP's_error_in_b_in_HSE06_percent": -2}}, "⁸⁹Y": {"I": "1/2", "γ/2π_MHz/T": -2.095, "natural_abundance_percent": 100.0, "tests_on_radicals": {"with pure d spin": "none", "with s-like spin": {"all_electron_a_in_HSE06_MHz": -782, "VASP's_error_percent": {"HSE06": 3, "r²SCAN": 4, "PBEsol": 3}}, "VASP's_error_in_b_in_HSE06_percent": 8}}, "¹⁷O": {"I": "5/2", "γ/2π_MHz/T": -5.774, "Q_barn": -0.0256, "natural_abundance_percent": 0.038, "tests_on_radicals": {"with s-like spin": {"all_electron_a_in_HSE06_MHz": -275, "VASP's_error_percent": {"HSE06": 3, "r²SCAN": 15, "PBEsol": 6}}, "with pure p spin": {"all_electron_a_in_HSE06_MHz": -58.8, "VASP's_error_percent": {"HSE06": 5, "r²SCAN": 69, "PBEsol": 19}}, "VASP's_error_in_b_in_HSE06_percent": 2}}, "¹⁷⁷Hf": {"I": "7/2", "γ/2π_MHz/T": 1.728, "Q_barn": 3.37, "natural_abundance_percent": 18.6, "tests_on_radicals": {"with pure d spin": "none", "with s-like spin": {"all_electron_a_in_HSE06_MHz": 511, "VASP's_error_percent": {"HSE06": 10, "r²SCAN": 10, "PBEsol": 12}}, "VASP's_error_in_b_in_HSE06_percent": -7}}, "⁹¹Zr": {"I": "5/2", "γ/2π_MHz/T": -3.975, "Q_barn": -0.176, "natural_abundance_percent": 11.22, "tests_on_radicals": {"with pure d spin": {"all_electron_a_in_HSE06_MHz": 241, "VASP's_error_percent": {"HSE06": 16, "r²SCAN": 58}}, "with s-like spin": {"all_electron_a_in_HSE06_MHz": -255, "VASP's_error_percent": {"HSE06": -12, "r²SCAN": -9, "PBEsol": -10}}, "VASP's_error_in_b_in_HSE06_percent": 0}}}, "about_the_shells": "No symmetry was imposed on the runs. The approximate point group has those of the crystal's operations that keep the nearby atoms within 0.07 Å (0.2 Å in a flexible network, if its bonds match), and the main spins and their couplings within 15%, in HSE06 or on a mesh if one was run. Spins and tensors are averaged over it, since the supercell and its k-point often have less symmetry than the defect. Where they split like nuclei by more than that, the group found is too low. A shell is the nuclei of one element that lie about as far from the defect's middle and whose principal values match within about 5% of the largest, by symmetry or by chance. Its values are their mean, and its place, neighbours and axis are those of one of them. Only the defect's own atoms, those with the most spin and the most strongly coupled are given, and none that lies nearly as close to the defect's image in the next cell. The values are for one frozen structure, whose spin can be gathered on fewer atoms than ESR finds. A real centre that hops or tunnels between like distortions shows their average, and one on another of the host's sites may differ.", "approximate_point_group": "C1", "shells": [{"nucleus": "⁶⁹Ga", "count": 1, "role": "the defect's own", "place_Å": "0.23 -1.35 1.38", "from_the_nearest_atom_with_the_most_spin_Å": 2.0, "neighbours": "6 O at 1.98 to 2.06 Å", "spin_on_each_atom": {"HSE06": -0.009, "DD-PBE0": -0.008, "r²SCAN": -0.009, "PBEsol": -0.007}, "spin_in_its_sphere_in_HSE06": {"s": -0.005, "p": -0.007}, "isotropic_a_MHz": {"HSE06": -81.1, "DD-PBE0": -80.1, "r²SCAN": -81.5, "PBEsol": -76.0}, "axial_b_MHz": {"HSE06": 0.84, "DD-PBE0": 0.81, "r²SCAN": 0.85, "PBEsol": 0.65}, "principal_values_in_HSE06_MHz": [-82.6, -81.3, -79.4], "axis_of_b_in_HSE06": "-0.20 0.81 0.55", "quadrupole_coupling_eQVzz/h_MHz": {"HSE06": 12.0, "DD-PBE0": 12.0, "r²SCAN": 11.7, "PBEsol": 11.8}, "η_in_HSE06": 0.53}, {"nucleus": "⁸⁹Y", "count": 1, "role": "the defect's own", "place_Å": "-0.23 1.35 -1.38", "from_the_nearest_atom_with_the_most_spin_Å": 2.42, "neighbours": "8 O at 2.13 to 3.05 Å", "spin_on_each_atom": {"HSE06": -0.003, "DD-PBE0": -0.003, "r²SCAN": -0.003, "PBEsol": -0.003}, "spin_in_its_sphere_in_HSE06": {"p": -0.001, "d": -0.004}, "isotropic_a_MHz": {"HSE06": 1.47, "DD-PBE0": 1.34, "r²SCAN": 1.34, "PBEsol": 0.79}, "axial_b_MHz": {"HSE06": -0.49, "DD-PBE0": -0.5, "r²SCAN": -0.49, "PBEsol": -0.51}, "principal_values_in_HSE06_MHz": [2.03, 1.9, 0.49], "axis_of_b_in_HSE06": "-0.11 -0.50 0.86"}, {"nucleus": "¹⁷O", "count": 1, "role": "the one with the most spin in HSE06", "place_Å": "-0.90 0.08 0.57", "neighbours": "1 Ga at 2.00 Å, 1 Hf at 2.29 Å and 1 Y at 2.42 Å", "spin_on_each_atom": {"HSE06": 0.809, "DD-PBE0": 0.782, "r²SCAN": 0.721, "PBEsol": 0.588}, "spin_in_its_sphere_in_HSE06": {"s": 0.012, "p": 0.658}, "isotropic_a_MHz": {"HSE06": -50.7, "DD-PBE0": -45.9, "r²SCAN": -91.6, "PBEsol": -26.3}, "core's_part_of_a_in_HSE06_MHz": 105, "axial_b_MHz": {"HSE06": -122, "DD-PBE0": -119, "r²SCAN": -110, "PBEsol": -87.9}, "principal_values_in_HSE06_MHz": [-295, 72.1, 70.5], "axis_of_b_in_HSE06": "0.85 0.50 0.19", "quadrupole_coupling_eQVzz/h_MHz": {"HSE06": -13.1, "DD-PBE0": -12.6, "r²SCAN": -11.3, "PBEsol": -8.31}, "η_in_HSE06": 0.39}, {"nucleus": "¹⁷O", "count": 1, "place_Å": "-3.39 -0.28 0.44", "from_the_nearest_atom_with_the_most_spin_Å": 2.51, "neighbours": "2 Hf at 2.03 to 2.23 Å and 1 Zr at 2.18 Å", "spin_on_each_atom": {"HSE06": 0.109, "DD-PBE0": 0.119, "r²SCAN": 0.136, "PBEsol": 0.16}, "spin_in_its_sphere_in_HSE06": {"s": 0.003, "p": 0.098}, "isotropic_a_MHz": {"HSE06": -21.4, "DD-PBE0": -20.3, "r²SCAN": -27.0, "PBEsol": -14.3}, "core's_part_of_a_in_HSE06_MHz": 16.0, "axial_b_MHz": {"HSE06": -18.9, "DD-PBE0": -20.4, "r²SCAN": -22.7, "PBEsol": -25.1}, "principal_values_in_HSE06_MHz": [-59.1, -2.67, -2.26], "axis_of_b_in_HSE06": "0.99 -0.12 0.09", "quadrupole_coupling_eQVzz/h_MHz": {"HSE06": 1.92, "DD-PBE0": 1.93, "r²SCAN": 1.9, "PBEsol": 1.93}, "η_in_HSE06": 0.91}, {"nucleus": "¹⁷O", "count": 1, "place_Å": "1.66 -0.21 0.43", "from_the_nearest_atom_with_the_most_spin_Å": 2.58, "neighbours": "1 Hf at 2.04 Å, 1 Ga at 2.06 Å and 1 Zr at 2.19 Å", "spin_on_each_atom": {"HSE06": 0.069, "DD-PBE0": 0.078, "r²SCAN": 0.099, "PBEsol": 0.13}, "spin_in_its_sphere_in_HSE06": {"s": 0.002, "p": 0.062}, "isotropic_a_MHz": {"HSE06": -14.0, "DD-PBE0": -13.7, "r²SCAN": -19.0, "PBEsol": -11.1}, "core's_part_of_a_in_HSE06_MHz": 10.2, "axial_b_MHz": {"HSE06": -12.3, "DD-PBE0": -13.6, "r²SCAN": -16.7, "PBEsol": -20.3}, "principal_values_in_HSE06_MHz": [-38.5, -1.85, -1.58], "axis_of_b_in_HSE06": "0.95 -0.30 0.01", "quadrupole_coupling_eQVzz/h_MHz": {"HSE06": -2.1, "DD-PBE0": -2.07, "r²SCAN": -1.98, "PBEsol": -1.89}, "η_in_HSE06": 0.38}, {"nucleus": "¹⁷⁷Hf", "count": 1, "place_Å": "-2.63 1.42 1.24", "from_the_nearest_atom_with_the_most_spin_Å": 2.29, "neighbours": "7 O at 2.03 to 2.29 Å", "spin_on_each_atom": {"HSE06": -0.013, "DD-PBE0": -0.012, "r²SCAN": -0.012, "PBEsol": -0.01}, "spin_in_its_sphere_in_HSE06": {"p": -0.001, "d": -0.012}, "isotropic_a_MHz": {"HSE06": -15.2, "DD-PBE0": -14.8, "r²SCAN": -15.2, "PBEsol": -12.8}, "axial_b_MHz": {"HSE06": -0.55, "DD-PBE0": -0.51, "r²SCAN": -0.48, "PBEsol": -0.33}, "principal_values_in_HSE06_MHz": [-16.3, -15.1, -14.3], "axis_of_b_in_HSE06": "-0.64 0.72 0.28"}, {"nucleus": "¹⁷⁷Hf", "count": 1, "place_Å": "-5.22 -1.31 1.18", "from_the_nearest_atom_with_the_most_spin_Å": 4.58, "neighbours": "7 O at 2.03 to 2.28 Å", "spin_on_each_atom": {"HSE06": 0.001, "DD-PBE0": 0.001, "r²SCAN": 0.001, "PBEsol": 0.001}, "spin_in_its_sphere_in_HSE06": {"p": 0.001}, "isotropic_a_MHz": {"HSE06": 3.96, "DD-PBE0": 4.08, "r²SCAN": 3.95, "PBEsol": 3.29}, "axial_b_MHz": {"HSE06": 1.07, "DD-PBE0": 1.15, "r²SCAN": 1.22, "PBEsol": 1.4}, "principal_values_in_HSE06_MHz": [6.09, 2.92, 2.87], "axis_of_b_in_HSE06": "0.79 0.42 -0.45"}, {"nucleus": "⁹¹Zr", "count": 1, "place_Å": "-2.92 -1.33 -1.41", "from_the_nearest_atom_with_the_most_spin_Å": 3.15, "neighbours": "7 O at 2.00 to 2.30 Å", "spin_on_each_atom": {"HSE06": -0.004, "DD-PBE0": -0.004, "r²SCAN": -0.004, "PBEsol": -0.003}, "spin_in_its_sphere_in_HSE06": {"s": -0.001, "d": -0.003}, "isotropic_a_MHz": {"HSE06": 2.24, "DD-PBE0": 2.02, "r²SCAN": 1.94, "PBEsol": 2.07}, "axial_b_MHz": {"HSE06": -0.1, "DD-PBE0": -0.12, "r²SCAN": -0.16, "PBEsol": -0.28}, "principal_values_in_HSE06_MHz": [2.34, 2.33, 2.04], "axis_of_b_in_HSE06": "-0.04 0.09 1.00", "quadrupole_coupling_eQVzz/h_MHz": {"HSE06": 43.6, "DD-PBE0": 43.6, "r²SCAN": 43.0, "PBEsol": 43.1}, "η_in_HSE06": 0.53}], "agreement_between_methods": {"about": "Each is against HSE06. The overlap is 1 − Σ|s − s′|/Σ(|s| + |s′|) over all atoms, and is 1 where their spins are the same. The counts and the mean are over the shells above that have a principal value of 5 MHz or more in HSE06, and the mean is of the changes' sizes, in the principal value whose axis lies nearest to that of HSE06's largest. DD-PBE0 has nearly HSE06's share of exact exchange in this host, so their agreement is little test.", "DD-PBE0": {"overlap_of_the_atoms'_spins": 0.97, "shells_with_the_same_sign_of_a": "6 of 6", "same_strongest_shell": true, "mean_change_in_the_largest_principal_value_percent": 4}, "r²SCAN": {"overlap_of_the_atoms'_spins": 0.92, "shells_with_the_same_sign_of_a": "6 of 6", "same_strongest_shell": true, "mean_change_in_the_largest_principal_value_percent": 12}, "PBEsol": {"overlap_of_the_atoms'_spins": 0.79, "shells_with_the_same_sign_of_a": "6 of 6", "same_strongest_shell": true, "mean_change_in_the_largest_principal_value_percent": 16}}, "host_crystal": {"space_group": "Pc", "primitive_cell_Å": ["0.0000 5.0511 0.0000", "-0.0077 0.0000 5.0781", "5.2654 0.0000 -0.0080"], "supercell_matrix": [[-2, 1, -1], [1, -2, -1], [-1, -2, 1]], "nearest_image_Å": 12.5}, "run_times": ["a rough start in PBEsol or PBEsol+U, an HSE06 relaxation, and the couplings in HSE06 and then in the three other methods, in VASP (144 atoms): 7,525 s on 16 vCPUs (Intel Xeon)."]}